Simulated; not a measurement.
{"formula": "La7YAl8O24", "space_group": "Pm-3m", "property": "orbital make-up of the electronic states", "method": {"name": "r²SCAN, with Löwdin's projections of the states", "program": "our DFT code", "known_error": "In our tests on 61 crystals, our DFT code and VASP agreed within 0.05 eV on a centre and 1 point on a share nine times in ten, but another choice of orbitals often changes a share by 10 to 60% of itself, and typically moves a centre by 0.1 eV, or by 0.3 for an early metal's d and 0.7 for a metal's p."}, "notes": ["Our DFT code projects the states on free atoms' orbitals, made orthogonal by Löwdin's method, and our own script averages over energy, so counts and shares are approximate.", "A shell's centre is the mean energy of the middle 80% of its filled states, over all its element's atoms, and its marks are the means around their 10% and 90% points. Its count includes its share of the bonds, so a formally empty shell has one too.", "What a shell has below the lowest energy that is counted, as in the 2s bands of N, O and F, is left out, so its count can be short.", "Energies are from the valence-band top, and states are counted down to −12 eV. A shell may have gaps between its marks, so its centre is a mean and needn't be a level. Weight in a distant band can pull a mark far out, and the centre too.", "The shares of the highest filled and the lowest empty state are means over any states that are degenerate with them. Those within 0.3 eV can differ, since a flatter band nearby can outweigh that state.", "The rest of the states lies in shells that aren't named, such as most elements' outer s, or in no orbital, as between the atoms. Most metals' empty p shells aren't projected on, so their neighbours' counts and shares take in part of that weight.", "The d shells of La and Y are wide enough to take in part of the neighbours' states, so their weight in the filled states can be too high.", "The f shell of La is empty in the free atom, so its count is mixed in from other states, and its weight in the filled states depends much on the projection.", "r²SCAN puts the empty f levels of La too low, so their share of the lowest empty states can be too high.", "The remaining notes are on the crystal's structure and ground state.", "The gap in r²SCAN is typically 20 to 30% too narrow, by our tests."], "values": {"filled_shells": {"La 5d": {"electrons_per_atom": 1.1, "centre_eV": -2.72, "lower_mark_eV": -4.8, "upper_mark_eV": -1.0}, "La 4f": {"electrons_per_atom": 0.2, "centre_eV": -1.69, "lower_mark_eV": -4.2, "upper_mark_eV": -0.4}, "Y 4d": {"electrons_per_atom": 1.1, "centre_eV": -2.55, "lower_mark_eV": -4.7, "upper_mark_eV": -0.9}, "Al 3p": {"electrons_per_atom": 0.6, "centre_eV": -4.06, "lower_mark_eV": -5.6, "upper_mark_eV": -2.0}, "O 2p": {"electrons_per_atom": 5.0, "centre_eV": -2.28, "lower_mark_eV": -4.9, "upper_mark_eV": -0.5}}, "shares_within_0.3_eV_of_the_valence_band_top_percent": {"O 2p": 94, "La 5d": 2, "La 4f": 2, "the rest": 1}, "shares_within_0.3_eV_of_the_conduction_band_bottom_percent": {"La 5d": 70, "Y 4d": 15, "La 4f": 7, "O 2p": 1, "the rest": 7}, "shares_of_the_highest_filled_state_percent": {"O 2p": 95, "La 4f": 4, "the rest": 1}, "shares_of_the_lowest_empty_state_percent": {"La 5d": 77, "Y 4d": 15, "the rest": 8}}, "structure": {"cell": {"a": 7.549}, "sites": [["La", "1a", 0, 0, 0], ["La", "3c", 0, 0.5, 0.5], ["La", "3d", 0.5, 0, 0], ["Y", "1b", 0.5, 0.5, 0.5], ["Al", "8g", 0.2514, 0.2514, 0.2514], ["O", "12i", 0, 0.2506, 0.2506], ["O", "12j", 0.5, 0.253, 0.253]], "relaxed_in": "r²SCAN", "starting_structure": "a calculated one from the Materials Project"}, "ground_state": {"method": "r²SCAN", "program": "our DFT code", "energy_above_hull_meV_per_atom": 20, "magnetic_order": "none"}, "run_times": {"this_property": ["Our DFT code, r²SCAN single point with density of states (40 atoms, 4×4×4 k-mesh, 8×8×8 k-mesh for the density of states): 34 s on 16 vCPUs (AMD EPYC)."]}}